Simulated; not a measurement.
{"formula": "Sr(OH)2", "space_group": "Pnma", "property": "the formation energy and the cohesive energy", "method": {"name": "the RPA on formation and cohesion, starting from the crystal as relaxed in r²SCAN", "program": "VASP 6.6.1", "as_run": ["VASP calculated the energy by the RPA, with exact exchange, on r²SCAN's orbitals, for the structure that r²SCAN relaxed, and moved no atom."], "by_quantity": ["formation energy, cohesive energy: RPA"], "in_general": "Exact exchange plus correlation in the random-phase approximation (RPA), on r²SCAN's orbitals, for the relaxed crystal, its elements and most free atoms, without vibrations. It takes metals and magnets. In our tests it missed 41 measured formation enthalpies by 0.05 eV per atom on average, and r²SCAN by 0.07. Twelve light insulators' cohesive energies were 0.1 to 0.4 eV per atom below the measurements in Goldzak et al. (2022). VASP gives the exchange and correlation energies. In a second check, our DFT code repeats them for the crystal and most elements, but no free atom. Our own scripts combine and extrapolate runs with several cutoffs, k-meshes, boxes and frozen cores.", "caveats": ["In our tests the RPA bound most nonmagnetic oxides and fluorides too weakly, usually by under 0.1 eV per atom, and at worst by about 0.2.", "The error is judged from the changes with the k-mesh and from tests against a second program. The cohesive energy's error also has an allowance for the free atoms, which is largest, and partly a guess, for an open d shell. Both errors leave out the RPA's own error.", "The RPA's orbitals, r²SCAN's and not PBEsol's, were chosen here partly because they matched measured energies and volumes slightly better, in tests that may have included this crystal."]}, "notes": ["VASP calculated the energy by the RPA, with exact exchange, on r²SCAN's orbitals, for the structure that r²SCAN relaxed, and moved no atom."], "values": {"formation_energy_by_the_RPA_in_eV_per_atom": -1.98, "cohesive_energy_by_the_RPA_in_eV_per_atom": 4.2}, "structure": {"cell": {"a": 9.833, "b": 3.915, "c": 6.041}, "sites": [["Sr", "4c", 0.1602, 0.25, 0.102], ["O", "4c", 0.3737, 0.25, 0.8706], ["O", "4c", 0.3939, 0.25, 0.3473], ["H", "4c", 0.4093, 0.25, 0.1885], ["H", "4c", 0.4717, 0.25, 0.8718]], "relaxed_in": "r²SCAN", "starting_structure": "a calculated one from the Materials Project"}, "notes_on_the_results": {"notes": ["Formation energy by the RPA: −1.98 ± 0.03 eV per atom, from fcc Sr (space group Fm-3m), O₂ molecules and H₂ molecules, whose energies were found beforehand. Solid Sr is as r²SCAN+rVV10 relaxed it.", "r²SCAN itself gives a formation energy of −1.973 eV per atom. In our tests the RPA bound most nonmagnetic oxides and fluorides too weakly, usually by under 0.1 eV per atom, and at worst by about 0.2.", "Cohesive energy by the RPA: 4.20 ± 0.05 eV per atom, from free atoms, without zero-point motion. For comparison, it gives 1.53 for fcc Sr, 2.46 for O₂ molecules and 2.32 for H₂ molecules, in eV per atom.", "r²SCAN itself gives a cohesive energy of 4.40 eV per atom. On the same structure as the RPA, exact exchange alone gives 2.9 eV per atom.", "The error is judged from the changes with the k-mesh and from tests against a second program. The cohesive energy's error also has an allowance for the free atoms, which is largest, and partly a guess, for an open d shell. Both errors leave out the RPA's own error. Between two forms of one formula the elements cancel, which usually leaves an error of 0.01 to 0.025 eV per atom. The calculations went as far as 16 k-points for Sr(OH)₂, with reduced cutoffs on the finest mesh."], "on_the_method": {"uncertainty_of_the_calculation": {"formation energy": "0.03 eV per atom", "cohesive energy": "0.05 eV per atom"}}}, "run_times": {"this_calculation": ["Choice of k-meshes: 1 s on 4 vCPUs (Intel Xeon).", "VASP, r²SCAN ground state, 4 runs (20 atoms): from 40 s (6 k-points) to 5.2 min (432 k-points) on 16 vCPUs (AMD EPYC), summing to 8.2 min.", "VASP, RPA@r²SCAN total energy with its ground state (20 atoms, 4 k-points, 540 eV cutoff, all bands, 360 eV response cutoff): 56 min on 32 vCPUs (AMD EPYC).", "VASP, RPA@r²SCAN total energy at reduced cutoffs with its ground state, 2 runs (20 atoms, 400 eV cutoff, bands to 220 eV, 150 eV response cutoff): 5.3 min (4 k-points) and 8.7 min (6 k-points) on 16 vCPUs (AMD EPYC).", "VASP, RPA@r²SCAN total energy at reduced cutoffs with its ground state (20 atoms, 16 k-points, 400 eV cutoff, bands to 220 eV, 150 eV response cutoff): 20 min on 32 vCPUs (Intel Xeon).", "Together these used 46 vCPU-hours."]}}